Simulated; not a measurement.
{"formula": "Ta2Ni3Rh3", "space_group": "Pmmm", "property": "orbital make-up of the electronic states", "method": {"name": "r²SCAN, with Löwdin's projections of the states", "program": "our DFT code", "known_error": "In our tests on 61 crystals, our DFT code and VASP agreed within 0.05 eV on a centre and 1 point on a share nine times in ten, but another choice of orbitals often changes a share by 10 to 60% of itself, and typically moves a centre by 0.1 eV, or by 0.3 for an early metal's d and 0.7 for a metal's p."}, "notes": ["Our DFT code projects the states on free atoms' orbitals, made orthogonal by Löwdin's method, and our own script averages over energy, so counts and shares are approximate.", "A shell's centre is the mean energy of the middle 80% of its filled states, over all its element's atoms, and its marks are the means around their 10% and 90% points. Its count includes its share of the bonds, so a formally empty shell has one too.", "Energies are from the Fermi level, and states are counted down to −12 eV, or −17 for Ta 5d. A shell may have gaps between its marks, so its centre is a mean and needn't be a level. Weight in a distant band can pull a mark far out, and the centre too.", "Densities of states are of both spins, and are converged to about 5%, except beside narrow peaks and in dips. Those at the Fermi level are averaged over about 0.1 eV, so beside a steep edge they take in its tail.", "The rest of the states lies in shells that aren't named, such as most elements' outer s, or in no orbital, as between the atoms. Most metals' empty p shells aren't projected on, so their neighbours' counts and shares take in part of that weight.", "These states are calculated without spin–orbit coupling, which would split Ta 5d."], "values": {"filled_shells": {"Ta 5d": {"electrons_per_atom": 3.9, "centre_eV": -3.53, "lower_mark_eV": -5.6, "upper_mark_eV": -1.2}, "Ni 3d": {"electrons_per_atom": 8.8, "centre_eV": -1.98, "lower_mark_eV": -3.9, "upper_mark_eV": -0.7}, "Rh 4d": {"electrons_per_atom": 8.3, "centre_eV": -3.22, "lower_mark_eV": -5.3, "upper_mark_eV": -0.9}}, "states_at_the_fermi_level_per_eV_per_atom": 0.51, "mean_states_per_eV_per_atom_in_ranges_from_the_fermi_level": {"−1.5 to 0 eV": 1.28, "−0.3 to 0 eV": 0.99, "0 to 0.3 eV": 0.26, "0 to 1.5 eV": 0.6}, "shares_at_the_fermi_level_percent": {"Ni 3d": 51, "Rh 4d": 38, "Ta 5d": 6, "the rest": 6}, "states_at_the_fermi_level_per_eV_per_atom_of_its_element": {"Ta 5d": 0.11, "Ni 3d": 0.69, "Rh 4d": 0.52}}, "structure": {"cell": {"a": 3.793, "b": 3.799, "c": 7.378}, "sites": [["Ta", "2q", 0, 0, 0.2475], ["Ni", "1e", 0, 0.5, 0], ["Ni", "2t", 0.5, 0.5, 0.2463], ["Rh", "1b", 0.5, 0, 0], ["Rh", "1d", 0.5, 0, 0.5], ["Rh", "1g", 0, 0.5, 0.5]], "relaxed_in": "r²SCAN", "starting_structure": "a calculated one from the Alexandria database"}, "ground_state": {"method": "r²SCAN", "program": "our DFT code", "energy_above_hull_meV_per_atom": 5, "magnetic_order": "none"}, "notes_on_the_results": {"notes": ["Within 1.5 eV of the Fermi level the density of states, per eV and atom and averaged over about 0.1 eV, is highest (2.21) at the lower end of that range. Within 1.5 eV of the Fermi level it is lowest (0.100) at +0.45 eV."]}, "run_times": {"this_property": ["Our DFT code, r²SCAN single point with density of states (8 atoms, 405 k-points, 2,601-point k-mesh for the density of states): 23 s on 16 vCPUs (AMD EPYC)."]}}